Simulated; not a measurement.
{"material": "amorphous Be₀.₆Y₀.₄O₁.₂ on GaN", "family": "amorphous insulators on GaN and silicon carbide", "design": {"channel": "GaN", "host": "Be", "guest": "Y", "share": 0.4, "nitrogen": 0}, "what": "band alignment of amorphous Be₀.₆Y₀.₄O₁.₂ on GaN(0001)", "method": "The line-up is the mean of 10 stacks in r²SCAN, and the insulator's edges are the median of 6 vibrating cells in dielectric-dependent PBE0. All were quenched with the learned potential PET-MAD. The channel's edges are HSE06's, with spin–orbit coupling. The code is our DFT code, but for the channel's lattice and spin–orbit shift and the permittivity, which are VASP's. The interfaces are abrupt, with no interlayer. A stack has a gap if r²SCAN gives it over 0.3 eV at its one k-point. The others are averaged in, and the barriers are unsound if they are the majority. The optical permittivity is from r²SCAN in VASP.", "check_against_measurements": {"summary": "Barriers for holes were compared with 18 photoemission values from three groups, mostly of simple oxides on GaN. A change of insulator within one group's values was 0.63 eV off, against 1.03 eV for predicting no change, but among the metal oxides alone it was hardly better than predicting no change. Barriers for electrons failed the same check (1.6 eV off, no better than no change), and oxynitrides, the interface's own dipole and the other properties are unchecked.", "properties": {"barrier for holes": {"bar": "missed, with an error in a change of 0.63 eV, where 0.5 was allowed and predicting no change gives 1.03", "least_change_taken_as_resolved": "0.65 eV"}}, "failed": {"barrier for electrons": "an error in a change of 1.63 eV, against a bar of 0.50 and 1.60 for predicting no change"}}, "known_limit": "Against 12 measured cases on GaN and SiC, ten of this method's conduction edges were within about 0.8 eV, as often high as low. MgO's was about 3 eV too low, and that of an oxide of Al and Ti 1.5 eV too high. So a change in the barrier for electrons between insulators was no better than predicting none.", "caveats": ["By our own rule, a cell is partly crystallised if its cations' strongest Bragg peak is over half a perfect crystal's. Glassy ones have 0.15 to 0.4 of it, and some lie between.", "The hybrid's gaps of these glasses can miss those of real films by about 2 eV either way. Silica's is 9.9 eV against a measured 8.9 (Afanas'ev and Stesmans, 2000), and MgO's barriers on GaN are 2.3 eV for holes and 0.1 for electrons, against a measured 1.2 and 2.8 (Supardan and colleagues, 2019)."], "percent_of_stacks_with_a_gap": 100.0, "channel_gap_ev": 3.154, "values": {"electron_barrier_ev": 2.047, "hole_barrier_ev": 1.511, "insulator_gap_ev": 6.712, "density_g_cm3": 4.025, "optical_permittivity": 3.315}, "standard_errors_of_sampling": {"electron_barrier_ev": 0.142, "hole_barrier_ev": 0.104, "insulator_gap_ev": 0.088, "density_g_cm3": 0.031, "optical_permittivity": 0.017}, "partly_crystallised_but_counted_with_the_rest": {"stacks": "0 of 10", "cells_of_the_glass": "0 of 6"}, "definitions": "The barrier for holes is the channel's valence edge less the insulator's, and that for electrons is the insulator's conduction edge less the channel's. By our own rule, the glass's valence edge passes over one filled level for every 20 anions, which in oxides usually puts it 0.2 to 0.7 eV under the highest, and with nitrogen can put it further. Its conduction edge passes over up to as many empty levels that are spread over fewer than ten atoms.", "run_times": ["r²SCAN and HSE06 on the channel's crystal in our DFT code (4 atoms): 11 s on 16 vCPUs (Intel Xeon).", "melt, quench and vibrations of the glass with PET-MAD, 6 runs (121 atoms): 1,148 to 1,803 s each on 4 vCPUs (AMD EPYC, Intel Xeon).", "r²SCAN relaxation of the glass in our DFT code, 6 runs (121 atoms): 194 to 363 s each on 16 vCPUs (Intel Xeon).", "levels of the glass in our DFT code, once with HSE06 and twice with dielectric-dependent PBE0, 6 runs (121 atoms): 228 to 395 s each on 16 vCPUs (Intel Xeon).", "melt and quench of the insulator on the channel with PET-MAD, 10 runs (309 atoms): 752 to 1,524 s each on 16 vCPUs (AMD EPYC, Intel Xeon).", "r²SCAN relaxation of the stack in our DFT code, 10 runs (399 atoms): 554 to 1,122 s each on 16 vCPUs (Intel Xeon)."]}